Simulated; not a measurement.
{"material": "AlN with Sc on 16.7% of the cation sites, as a (0001) film at -1% biaxial strain", "series": ["AlN with n Sc on cation sites, in a cell of 48 formula units, as a film at -1% strain: the number n changes", "AlN with 8 Sc on cation sites, in a cell of 48 formula units, as a film: the strain changes", "AlN with 8 X on cation sites, in a cell of 48 formula units, as a film at -1% strain: the element X changes"], "method": "Plane-wave PAW DFT in our DFT code, with static nuclei, in a neutral periodic cell of 48 formula units, Al40Sc8N48. Structures were searched with the learned potential PET-MAD, which also proposed the steps, and relaxed on r²SCAN+rVV10's forces at the k-point (¼, ¼, ¼). Values in r²SCAN, PBEsol and LDA are each relaxed again in that functional, on its own lattice, and HSE06's are single points on the r²SCAN+rVV10 structures. Energies, gaps and charges are taken on four k-points that include Γ, after a search for lower electronic states, which also tries spin in the main method, and in the others if the gap is narrow. A gap is between the last filled and the first empty level there, a defect's included. The smooth cutoff is centred at 570 eV, or 510 eV in HSE06. The film is a bulk cell with no surfaces, whose plane is held at this strain from the same composition's stress-free wurtzite phase (positive is tensile). Its height is free. The cations are in one fixed quasi-random arrangement. Coordinations are Hoppe's effective ones, with their weighted bond lengths. The dopants' and vacancies' sites aren't searched again in the reversed state, so it can differ in energy. Uniform reversal is a climbing elastic band on which the columns of atoms along c are held in step. The atoms are otherwise free. A barrier is its top over the starting state. That top wasn't tested for a second unstable direction, so a lower way may lie beside it. The polarisation is half the charge that a reversal moves along c, by Berry phases. Those phases, and the images' and the reversed state's energies, are at (¼, ¼, ¼). The steepest slope is the field along c at which the band's own path would run downhill throughout. Nothing is relaxed in a field, so it only estimates the intrinsic coercive field. Real films switch by nuclei and moving walls, at lower fields. The free path holds no atoms, and its barrier depends on the cell's size. It was searched with PET-MAD, on which its way between the saddles rests. The other methods have only the saddle that is highest in the main one.", "known_errors": ["The checks against measurements give mean differences, for r²SCAN+rVV10 unless another method is named. Our marks were set beforehand. A value's is in brackets, and changes between compositions or stresses have to be within 50% of their size, with 80% going the right way.", "The polarisation, against the remanent one of AlScN, AlBN, AlYN, AlGdN, GaScN and ZnMgO films: 7% off on 15 values (mark 10%); the changes are 37% off; 6 of 6 go the right way. This met our marks.", "The steepest slope of a uniform reversal's energy against its polarisation, in stress-free cells, against alloy films' coercive fields: 4.0 times as large on 9 values (mark 50%). This missed our marks. In clamped AlScN it's 6 times. Films switch by nuclei and moving walls.", "That slope's relative changes, against those of coercive fields: the changes are 39% off; 12 of 14 go the right way. This met our marks.", "Barriers have no measured values. Other dopants weren't checked, nor the effects of vacancies.", "VASP's r²SCAN+rVV10 differs by 1% on 6 barriers (of 228 meV per formula unit on average).", "In undoped crystals, on 24 barriers (of 409 meV per formula unit on average), the differences from the RPA are 3% for r²SCAN+rVV10, 4% for r²SCAN, 8% for PBEsol, 4% for LDA and 2% for HSE06.", "The free path is searched twice, the second time harder, and the lower sound one is kept. ", "Our DFT code warns that the Berry phases' mesh is coarse, but 2×2×4 k-points changed 7 polarisations by 0.2% at most.", "Another quasi-random arrangement of the dopants changed 12 uniform barriers by 4% on average, and 19 meV per formula unit at most."], "starting_state": {"r²SCAN+rVV10": {"a_A": 3.148, "c_A": 5.04, "c_over_a": 1.601, "mean_u": 0.3832, "least_and_most_buckling_of_a_column_A": [0.38, 0.65], "volume_per_cation_site_A3": 21.63, "by_element": {"Al": {"coordination": 4.0, "bond_A": 1.89, "bader_charge_e": 2.5}, "Sc": {"coordination": 4.0, "bond_A": 2.054, "bader_charge_e": 1.88}, "N": {"coordination": 3.9, "bond_A": 1.907, "bader_charge_e": -2.4}}, "mean_stress_in_the_plane_GPa": -4.1}, "gap_eV": {"r²SCAN+rVV10": 4.43, "HSE06": 5.36}}, "uniform_reversal": {"by the layered hexagonal structure": {"motion": "Each buckled layer flattens, and buckles the other way.", "barrier_meV_per_formula_unit": {"r²SCAN+rVV10": 408.0, "r²SCAN": 413.8, "PBEsol": 364.3, "LDA": 368.0, "HSE06": 403.8}, "polarisation_uC_per_cm2": {"r²SCAN+rVV10": 129.0, "r²SCAN": 128.9, "PBEsol": 128.0, "LDA": 129.8}, "steepest_slope_as_a_field_there_and_back_MV_per_cm": {"r²SCAN+rVV10": [34.9, 35.0], "r²SCAN": [34.9, 34.9], "PBEsol": [31.9, 32.1], "LDA": [33.1, 33.2]}, "reversed_state's_energy_meV_per_formula_unit": {"r²SCAN+rVV10": 1.3, "r²SCAN": 1.2, "PBEsol": 1.0, "LDA": 1.1}, "r²SCAN+rVV10": {"anions'_mean_travel_against_the_cations_A": 1.177, "effective_charge_of_an_anion_over_that_travel_e": -2.96, "images": {"charge_switched_uC_per_cm2": [0.0, 7.7, 20.1, 38.5, 63.1, 95.2, 129.2, 163.2, 194.8, 219.5, 238.0, 250.3, 258.0], "energy_meV_per_formula_unit": [0.0, 18.3, 73.3, 159.7, 264.8, 367.5, 407.9, 367.8, 266.8, 161.1, 74.6, 19.6, 1.3], "largest_force_left_eV_per_A": 0.03}}, "top": {"r²SCAN+rVV10": {"a_A": 3.148, "c_A": 4.496, "c_over_a": 1.428, "mean_u": 0.5002, "least_and_most_buckling_of_a_column_A": [-0.01, 0.0], "volume_per_cation_site_A3": 19.29, "by_element": {"Al": {"coordination": 3.3, "bond_A": 1.811, "bader_charge_e": 2.52}, "Sc": {"coordination": 4.2, "bond_A": 2.008, "bader_charge_e": 1.84}, "N": {"coordination": 3.3, "bond_A": 1.832, "bader_charge_e": -2.41}}, "mean_stress_in_the_plane_GPa": -38.1}, "gap_eV": {"r²SCAN+rVV10": 2.41, "HSE06": 3.22}}}}, "lowest_free_path_found": {"search": "PET-MAD relaxed 10 paths, towards 1 reversed state. The one that was kept, by its r²SCAN+rVV10 top, began as the route by the layered hexagonal structure, taken by single columns. It has 20 high summits in PET-MAD, of which r²SCAN+rVV10 refined 1.", "barrier_meV_per_formula_unit": {"r²SCAN+rVV10": 83.2, "r²SCAN": 78.9, "PBEsol": 81.5, "LDA": 85.4, "HSE06": 78.8}, "r²SCAN+rVV10": {"barrier_eV_per_cell": 3.99, "barrier_over_the_lowest_uniform_one": 0.2, "columns_at_the_top": {"under a fifth of the way": 7, "on their way": 1, "over four fifths of the way": 16}}, "top": {"r²SCAN+rVV10": {"a_A": 3.148, "c_A": 5.147, "c_over_a": 1.635, "mean_u": 0.5433, "least_and_most_buckling_of_a_column_A": [-0.7, 0.68], "volume_per_cation_site_A3": 22.09, "by_element": {"Al": {"coordination": 3.9, "bond_A": 1.882, "bader_charge_e": 2.5}, "Sc": {"coordination": 4.0, "bond_A": 2.053, "bader_charge_e": 1.89}, "N": {"coordination": 3.8, "bond_A": 1.9, "bader_charge_e": -2.4}}, "mean_stress_in_the_plane_GPa": -4.5}, "gap_eV": {"r²SCAN+rVV10": 4.01, "HSE06": 4.83}}}, "changes": {"from": "AlN with Sc on 16.7% of the cation sites, as a (0001) film at 0% biaxial strain", "the barrier to uniform reversal by the layered hexagonal structure, in meV per formula unit": {"r²SCAN+rVV10": 77.7, "r²SCAN": 76.3, "PBEsol": 75.8, "LDA": 79.0, "HSE06": 76.6, "methods_agree_on_the_sign": "yes"}, "the barrier on the lowest free path found, in meV per formula unit": {"r²SCAN+rVV10": 5.4, "r²SCAN": 4.2, "PBEsol": 6.5, "LDA": 7.5, "HSE06": 4.2, "methods_agree_on_the_sign": "yes"}, "the polarisation that reverses by the layered hexagonal structure, in μC/cm²": {"r²SCAN+rVV10": 5.5, "r²SCAN": 5.4, "PBEsol": 5.7, "LDA": 6.0, "methods_agree_on_the_sign": "yes"}}, "r²SCAN+rVV10_structure_at_the_top_by_the_layered_hexagonal_structure": {"cell_A": [[9.445, 0.0, 0.0], [0.0, 10.906, 0.0], [0.0, 0.0, 8.991]], "fractional_positions": {"Al": "0.0016 0.0021 0.9699; 0.1635 0.2479 0.9681; 0.9990 0.1643 0.2199; 0.1648 0.4105 0.2184; 0.9945 0.0013 0.4715; 0.1589 0.2475 0.4730; 0.9956 0.1671 0.7216; 0.1596 0.4103 0.7218; 0.0042 0.5011 0.9666; 0.1640 0.7541 0.9695; 0.0040 0.6709 0.2176; 0.1641 0.9228 0.2172; 0.9975 0.5023 0.4751; 0.1604 0.7526 0.4715; 0.9978 0.6663 0.7239; 0.1608 0.9216 0.7237; 0.3294 0.0019 0.9697; 0.4980 0.2484 0.9709; 0.3295 0.1698 0.2182; 0.5002 0.4055 0.2200; 0.5043 0.2449 0.4714; 0.3288 0.1649 0.7233; 0.3316 0.4947 0.9694; 0.4986 0.7499 0.9675; 0.4983 0.9253 0.2205; 0.5040 0.7523 0.4743; 0.5022 0.9215 0.7208; 0.8348 0.2534 0.9694; 0.6669 0.1640 0.2218; 0.6728 0.9994 0.4720; 0.8327 0.2503 0.4725; 0.6709 0.1640 0.7201; 0.8379 0.4181 0.7223; 0.6678 0.5006 0.9694; 0.8378 0.7475 0.9686; 0.8377 0.9188 0.2216; 0.6718 0.5011 0.4730; 0.8362 0.7508 0.4737; 0.6729 0.6712 0.7222; 0.8370 0.9156 0.7203", "Sc": "0.3314 0.0014 0.4714; 0.5074 0.4101 0.7226; 0.3289 0.6641 0.2186; 0.3314 0.4919 0.4694; 0.3307 0.6702 0.7215; 0.6691 0.9994 0.9703; 0.8390 0.4161 0.2202; 0.6677 0.6708 0.2203", "N": "0.9999 0.0028 0.2193; 0.1615 0.2469 0.2168; 0.9960 0.1650 0.4740; 0.1487 0.4084 0.4723; 0.9969 0.0037 0.7224; 0.1626 0.2456 0.7244; 0.9968 0.1673 0.9678; 0.1657 0.4131 0.9683; 0.0169 0.5097 0.2183; 0.1578 0.7616 0.2153; 0.9999 0.6656 0.4745; 0.1515 0.9142 0.4712; 0.0014 0.5008 0.7237; 0.1523 0.7594 0.7259; 0.0020 0.6653 0.9672; 0.1659 0.9202 0.9701; 0.3308 0.0047 0.2201; 0.5000 0.2419 0.2195; 0.3306 0.1821 0.4703; 0.5176 0.4080 0.4726; 0.3305 0.9989 0.7211; 0.5000 0.2310 0.7225; 0.3309 0.1674 0.9712; 0.5004 0.4152 0.9693; 0.3340 0.4806 0.2213; 0.4957 0.7651 0.2193; 0.3318 0.6776 0.4716; 0.5132 0.9149 0.4741; 0.3226 0.4904 0.7185; 0.5132 0.7574 0.7227; 0.3310 0.6631 0.9698; 0.4867 0.9134 0.9674; 0.6690 0.9990 0.2211; 0.8332 0.2382 0.2236; 0.6696 0.1638 0.4715; 0.8349 0.4171 0.4728; 0.6722 0.9993 0.7212; 0.8319 0.2531 0.7185; 0.6682 0.1791 0.9707; 0.8372 0.4190 0.9698; 0.6550 0.4934 0.2159; 0.8470 0.7568 0.2240; 0.6688 0.6665 0.4727; 0.8343 0.9156 0.4715; 0.6818 0.5087 0.7264; 0.8363 0.7517 0.7184; 0.6678 0.6688 0.9697; 0.8477 0.9093 0.9706"}}, "run_times": ["one route's r²SCAN+rVV10 relaxations and elastic bands in our DFT code, with starts and steps from PET-MAD (96 atoms): 543 s on 8 vCPUs (AMD EPYC).", "a search for paths with PET-MAD, and its r²SCAN+rVV10 saddles in our DFT code, 2 runs (96 atoms): 2,067 to 4,855 s each on 16 vCPUs (AMD EPYC).", "r²SCAN+rVV10 single points in our DFT code, with a search for lower electronic states and Bader charges (96 atoms): 231 s on 16 vCPUs (AMD EPYC).", "the phases, bands and saddle relaxed again in r²SCAN, in our DFT code, with steps from PET-MAD (96 atoms): 322 s on 8 vCPUs (AMD EPYC).", "r²SCAN single points in our DFT code, with a search for lower electronic states (96 atoms): 102 s on 16 vCPUs (AMD EPYC).", "the phases, bands and saddle relaxed again in PBEsol, in our DFT code, with steps from PET-MAD (96 atoms): 278 s on 8 vCPUs (AMD EPYC).", "PBEsol single points in our DFT code, with a search for lower electronic states (96 atoms): 24 s on 16 vCPUs (AMD EPYC).", "the phases, bands and saddle relaxed again in LDA, in our DFT code, with steps from PET-MAD (96 atoms): 496 s on 8 vCPUs (AMD EPYC).", "LDA single points in our DFT code, with a search for lower electronic states (96 atoms): 25 s on 16 vCPUs (AMD EPYC).", "HSE06 single points in our DFT code, with a search for lower electronic states (96 atoms): 26 s on one H200.", "r²SCAN+rVV10 single points in our DFT code, with a search for lower electronic states and Berry phases (96 atoms): 501 s on 16 vCPUs (Intel Xeon).", "r²SCAN single points in our DFT code, with a search for lower electronic states and Berry phases (96 atoms): 189 s on 16 vCPUs (AMD EPYC).", "PBEsol single points in our DFT code, with a search for lower electronic states and Berry phases (96 atoms): 78 s on 16 vCPUs (Intel Xeon).", "LDA single points in our DFT code, with a search for lower electronic states and Berry phases (96 atoms): 45 s on 16 vCPUs (AMD EPYC)."]}